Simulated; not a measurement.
{"formula": "Tl2MnF5·H2O", "space_group": "Cmcm", "property": "dielectric response", "method": {"name": "r²SCAN+U+rVV10 (U = 1.7 eV on Mn) finite displacements for the vibrations and the Born charges, by forces and Berry phases, and HSE06 perturbation theory for the electronic permittivity, at 0 K, in its magnetic order", "program": "dft", "known_error": "In our tests of this method on magnetic insulators in which HSE06 gave a value, most of them with a U, the electronic permittivity was typically 5% from the measured one (12 crystals, whose mean errors reached 10%), and the static one typically 7% (15, many measured at room temperature, whose mean errors reached 21%), but no tested crystal was molecular or hydrogen-bonded."}, "notes": ["Perturbation theory here doesn't take r²SCAN with spin, so the electronic permittivity is HSE06's, on the same structure.", "Harmonic stretches of bonds to H lie several per cent above the real ones.", "Any group that turns in the real crystal, and would add to the static permittivity, is held here in one orientation.", "The indices and the reflectance, at normal incidence, hold well below the gap and above the vibrations, and the polarisability is by Clausius and Mossotti's relation. A single permittivity is a mean over directions, and the single index and the reflectance follow from the mean electronic permittivity. The principal indices are listed lowest first, and the birefringence is their spread.", "Tensors have x along a and y in the plane of a and b, and a Born tensor is that of the atom at its site's listed position, with a row for each direction of the field. An element's sites are numbered in the structure's order.", "The listed frequencies are harmonic, at Γ and transverse, with each degenerate set given once. Stability away from Γ wasn't calculated.", "The values leave out spin–orbit coupling.", "The remaining notes are on the crystal's structure and ground state.", "In our tests on five chlorides and bromides, the gap in r²SCAN with a U was up to 1.5 eV too narrow. We have tested no fluoride, whose gap may be several eV too narrow.", "r²SCAN+U+rVV10 can choose the wrong magnetic order, or give one to a crystal that really has none."], "caution": "Some of these results are doubtful; see the notes after them.", "values": {"static_permittivity": 13.0, "electronic_permittivity": 2.95, "ionic_permittivity": 10.0, "refractive_index": 1.72, "principal_refractive_indices": [1.682, 1.733, 1.737], "birefringence": 0.056, "reflectance_below_the_gap": 0.07, "electronic_polarisability_Å3_per_formula_unit": 14.2, "static_permittivity_tensor": [[14.0, 0, 0], [0, 12.8, 0], [0, 0, 12.1]], "electronic_permittivity_tensor": [[3.0, 0, 0], [0, 3.02, 0], [0, 0, 2.83]], "born_charges_e": [{"site": "Tl", "mean": 1.82, "tensor": [[1.84, 0.2, 0], [0.18, 1.82, 0], [0, 0, 1.78]]}, {"site": "Mn", "mean": 3.15, "tensor": [[3.39, 0, 0], [0, 3.13, 0.27], [0, 0.27, 2.93]]}, {"site": "O", "mean": -1.3, "tensor": [[-1.56, 0, 0], [0, -1.45, 0], [0, 0, -0.9]]}, {"site": "H", "mean": 0.59, "tensor": [[0.44, 0, 0], [0, 0.57, 0.44], [0, 0.32, 0.76]]}, {"site": "F1", "mean": -1.43, "tensor": [[-1.24, 0, 0], [0, -1.1, 0], [0, 0, -1.94]]}, {"site": "F2", "mean": -1.32, "tensor": [[-1.59, 0, 0], [0, -1.05, 0.14], [0, 0.15, -1.33]]}, {"site": "F3", "mean": -1.29, "tensor": [[-0.98, 0, 0], [0, -1.63, 0.05], [0, 0.01, -1.26]]}], "infrared_active_frequencies_cm-1": [42, 48, 71, 71, 76, 103, 134, 147, 161, 166, 176, 204, 219, 239, 254, 257, 275, 275, 358, 390, 530, 535, 552, 569, 712, 1624, 3464, 3505], "permittivity_that_each_adds": [0.67, 0.13, 2.79, 2.0, 2.11, 0.01, 0.55, 0.01, 0.04, 0.05, 0.0, 0.0, 0.08, 0.03, 0.66, 0.1, 0.1, 0.04, 0.0, 0.12, 0.0, 0.18, 0.19, 0.02, 0.09, 0.01, 0.01, 0.01], "other_optical_frequencies_cm-1": [18, 36, 40, 46, 48, 54, 61, 71, 84, 88, 95, 110, 135, 144, 188, 198, 203, 226, 243, 250, 252, 290, 320, 342, 383, 517, 529, 555, 619, 710, 746, 763, 1645, 3454, 3511], "highest_polar_longitudinal_frequency_cm-1": 3527}, "structure": {"cell": {"a": 9.336, "b": 7.719, "c": 8.394}, "sites": [["Tl", "8g", 0.2112, 0.293, 0.25], ["Mn", "4a", 0, 0, 0], ["O", "4c", 0, 0.5426, 0.25], ["H", "8f", 0, 0.3816, 0.6565], ["F", "4c", 0, -0.0048, 0.25], ["F", "8e", 0.1988, 0, 0], ["F", "8f", 0, 0.243, 0.005]], "relaxed_in": "r²SCAN+U+rVV10 (U = 1.7 eV on Mn)", "starting_structure": "a calculated one from the Materials Project"}, "ground_state": {"method": "r²SCAN+U+rVV10", "program": "dft", "energy_above_hull_meV_per_atom": 0, "magnetic_order": "antiferromagnetic"}, "notes_on_the_results": {"notes": ["Of the 10.0 that the ions add to the mean permittivity, 2.79 comes from the vibration at 71 cm⁻¹ (kinetic energy 48% F, 33% Tl and 18% Mn), 2.11 from that at 76 cm⁻¹ (45% F, 28% Tl and 22% Mn) and 2.00 from that at 71 cm⁻¹ (51% Tl, 38% F and 11% Mn). The lowest vibration that adds 0.1 or more is at 42 cm⁻¹ (69% Tl, 16% F and 10% Mn), and adds 0.67. The polar vibrations' mean frequency, weighted by what each adds and taken over inverse squares, is 75 cm⁻¹.", "The lowest optical vibration's kinetic energy is 78% Tl and 12% F, and the highest one's 92% H.", "The lowest frequency is too near zero to tell whether the crystal would distort, since for such a vibration a real one under 20 cm⁻¹ can't be told from an imaginary one.", "The structure's symmetry forbids piezoelectricity.", "For comparison, the crystal was relaxed again and calculated wholly in PBEsol, with a U of 3.9 eV on Mn, without dispersion forces. Its volume there is 3.3% larger. Its gap on the k-mesh is then 1.88 eV. That gives a mean electronic permittivity of 3.20 and a static one of 16.4, with the lowest vibration at 18 cm⁻¹. That relaxation, and any run in PBEsol with phonons or Berry phases, count in this record's times, but not in its values."]}, "run_times": {"this_property": ["r²SCAN+U+rVV10 finite-difference Γ-point phonons with their ground state (22 atoms, 60 k-points, spin-polarised): 17 min on 16 vCPUs (Intel Xeon).", "r²SCAN+U+rVV10 single point with Berry-phase polarisation, 25 runs (22 atoms, 100 k-points, spin-polarised): 17 to 72 s each on 16 vCPUs (Intel Xeon), summing to 17 min.", "HSE06 single point (22 atoms, 16 k-points, spin-polarised): 3.2 min on 16 vCPUs (Intel Xeon).", "HSE06 DFPT permittivity and Born charges with their ground state (22 atoms, 16 k-points, further k-points of its own for the field's response, spin-polarised): 8.3 min on 32 vCPUs (Intel Xeon).", "PBEsol+U single point, 4 runs (22 atoms, spin-polarised): from 9 s (16 k-points, light settings) to 17 s (32 k-points) on 4 vCPUs (AMD EPYC), summing to 51 s.", "PBEsol+U search for the lowest filling of the orbitals, 2 runs (22 atoms, 8 k-points, spin-polarised, light settings): 8 to 9 s each on 4 vCPUs (AMD EPYC).", "PBEsol+U relaxation, 2 runs (22 atoms, spin-polarised): 22 s (128 k-points, 2 steps) and 27 s (32 k-points, 11 steps) on 16 vCPUs (AMD EPYC).", "PBEsol+U single point with band energies, 2 runs (22 atoms, 128 k-points, spin-polarised): 17 s (bands at 5 k-points) and 21 s (bands at 75 k-points) on 16 vCPUs (AMD EPYC).", "PBEsol+U DFPT Γ-point phonons, permittivity and Born charges with their ground state (22 atoms, 60 k-points, further k-points of its own for the field's response, spin-polarised): 3.1 min on 16 vCPUs (Intel Xeon).", "Together these used 16 vCPU-hours."]}}